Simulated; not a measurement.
{"formula": "FePdSi", "space_group": "P4/nmm", "property": "optical response and colour of a metal", "method": {"name": "r²SCAN", "program": "dft", "known_error": "In our tests on 21 metals, its reflectance near 633 nm missed the measured one by 4 percentage points in the median, but by 19 to 28 in copper, TiN and AuAl₂, and in an earlier test by 38 in VN."}, "notes": ["The spectrum is that of independent particles, without local fields or spin–orbit coupling. The free electrons' damping isn't calculated, but taken as 0.1 eV. The transitions between bands are smeared by 0.1 eV, and their lifetimes, which would smooth peaks and dips, are left out.", "A reflectance is a flat surface's at normal incidence, and the colour is that of its mirror reflection in daylight. They and ε are means over polarisations. The film is free-standing and has that mean ε, and the sunlight is AM1.5G. The sphere is far smaller than the wavelength, and a value for a range is a mean over photon energy.", "These are the figures of the magnetic order that is given, and can change much with that order. The plasma energy and colour can be far off if the moments are false.", "The lowest plasmon is taken as the first energy at which ε₁ rises through zero with an ε₂ under 2, or under 5 if that zero is sharp. The strongest peak of energy loss can lie far higher. Over 8 eV ε₁ often grazes zero, so the plasmon can be many eV wide, and another zero could have counted. Its energy hasn't been tested against measurement.", "The remaining notes are on the crystal's structure and ground state.", "r²SCAN puts the magnetic metals Cr, Fe and Co too low in energy beside many of their compounds, so one that has been made can seem unstable, most of all where that element is among its competing phases.", "r²SCAN can give a metal moments that are too large, or that the real one lacks, and can choose the wrong order."], "values": {"unscreened_plasma_energy_of_free_electrons_eV": 2.74, "least_unscreened_plasma_energy_over_polarisations_eV": 2.38, "polarisation_of_plasmon_and_onset": "across c", "lowest_plasmon_eV": 18.85, "interband_onset_eV": null, "reflectance_percent": {"450 nm": 47, "550 nm": 45, "633 nm": 53, "650 nm": 54}, "permittivity_at_633_nm": {"ε1": -1.3, "ε2": 19}, "interband_ε2": {"0.5 eV": 52, "0.75 eV": 53, "1 eV": 36, "1.25 eV": 30, "1.5 eV": 24, "2 eV": 17, "3 eV": 14, "5 eV": 9.3}, "plasmonic_quality_−ε1/ε2_at_633_nm": 0.07, "colour_CIELAB": {"L*": 74, "a*": 6, "b*": 0, "C*": 6}, "sunlight_absorbed_by_an_opaque_piece_percent": 45, "daylight_through_a_10_nm_film_percent": 30, "width_of_hyperbolic_range_eV": 0.0, "absorption_of_a_small_sphere_in_water_um2_per_um3": {"400 to 700 nm": 16, "700 to 1350 nm": 5.2}, "mean_interband_ε2_from_800_to_2500_nm": 39}, "structure": {"origin_choice": 2, "cell": {"a": 3.526, "c": 6.272}, "sites": [["Fe", "2a", 0.75, 0.25, 0], ["Pd", "2c", 0.25, 0.25, 0.3655], ["Si", "2c", 0.25, 0.25, 0.7478]], "relaxed_in": "r²SCAN", "starting_structure": "a calculated one from the Alexandria database"}, "ground_state": {"method": "r²SCAN", "program": "dft", "energy_above_hull_meV_per_atom": 85, "magnetic_order": "ferromagnetic"}, "notes_on_the_results": {"notes": ["The free electrons' plasma energy is 2.74 eV (2.9 across c and 2.4 along c). The plasmon is given for light polarised across c, where the crystal conducts best. That polarisation's ε₁ first rises through zero at 0.39 eV, but with an ε₂ of 69 that is too damped to count as a plasmon. The lowest zero that is sharp, or has little loss, is the plasmon at 18.85 eV.", "For light polarised across c, the ε₂ of the transitions between bands is already over 1 at 0.3 eV, the lowest energy that is looked at, so no onset is given. A clear window, in which it stays under 1 just above the plasmon, is looked for only where the plasmon lies under 5 eV.", "At 633 nm, by axis, ε is 0.27 + 16i across c and −4.4 + 23i along c. Depending on the polarisation, it reflects 50% across c and 60% along c, a contrast of 10 points.", "The absorption of a small sphere of it in water has no strong, clear peak between 0.5 and 5 eV, but rises to 46 μm² per μm³ by 5 eV. The sphere's plasmon needs ε₁ near −3.5 and a small ε₂.", "From 1.83 eV to 2.50 eV, ε₁ is negative for one polarisation and positive for another, and that is the widest of several such stretches. But to count as hyperbolic it has to be larger in size than ε₂ in both, and no such range is 0.05 eV wide. Within that stretch it comes nearest at 2.18 eV, where ε is 2.9 + 13i across c and −3.4 + 16i along c."]}, "run_times": {"this_property": ["r²SCAN single point with independent-particle optics (6 atoms, 1,152 k-points, 87 bands, k·p interpolation between the k-points, spin-polarised): 1.8 min on 4 vCPUs (AMD EPYC)."]}}